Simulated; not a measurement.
{"title": "A matched pair for the selective deposition of HfO₂: Hf(NMe₂)₄, with BuSH as the inhibitor, on W(110) and on Si₃N₄", "precursor": "Hf(NMe₂)₄ [tetrakis(dimethylamido)hafnium]", "inhibitor": "BuSH [butanethiol]", "co-reactant": "H₂O [water]", "series": ["Selective deposition: each precursor, after BuSH [butanethiol], on two surfaces. The first is bare W(110), and the second is amorphous Si₃N₄ with 4.3 NH₂ and 4.3 NH per nm²", "Selective deposition: Hf(NMe₂)₄ [tetrakis(dimethylamido)hafnium], after each inhibitor, on two surfaces. The first is bare W(110), and the second is amorphous Si₃N₄ with 4.3 NH₂ and 4.3 NH per nm²", "Selective deposition: Hf(NMe₂)₄ [tetrakis(dimethylamido)hafnium], after BuSH [butanethiol], on two surfaces. The first is bare W(110), and the second is each member in turn"], "method": "Plane-wave PAW DFT, on periodic slabs. Learned potentials quenched any glass and proposed the poses and paths, and r²SCAN+rVV10 refined the lowest, so it gives the structures, bond lengths and charges. The other functionals' energies are single points on those structures, with hybrids only where the slab has a gap. A lower pose or path may exist, and only a few sorts of first reaction were searched. On a layer those were up to three sorts at what is left of the surface, and one attack on the inhibitor.", "known_errors": "Such calculations failed our test of whether they predict a measured selectivity. A kinetic rule, which we fixed beforehand, turned their energies into a call of growth on one surface, on the other, or with no selectivity. It was right for 22 of 50 published cases (44%), where always saying “no selectivity” is right for 25. Of the 25 selective cases it got 6 and had 3 backwards, and it called 9 of the other 25 selective. Where all the functionals agreed it was right for 19 of 38. On 24 further cases it got 11, as does that same guess. This tests the slabs, the energies and that rule together, and says nothing of any one energy's accuracy. The simpler comparisons of rates that are given here weren't tested themselves, and neither they nor the methods' agreement should be read as a forecast of whether or where a film grows. Each surface is one small, ideal patch, which is taken to stay as it is. A rate is that of the most reactive site that was found, however scarce, so a face with few such sites can seem as reactive as one with many. Steps, grain boundaries, dirt, later reactions, the precursor's decomposition in the gas and the growth of nuclei are left out, so a ratio of first steps' rates isn't a film's selectivity. This method's transition states missed our check against measurements: r²SCAN+rVV10 put 18 of 19, mostly of small molecules on silicon and metals, lower against the gas than experiments do, and was off by 0.38 eV on average (76% of their mean size, or 3.7 decades in a rate at 250 °C), and rev-vdW-DF2 by 0.30 eV (59%). A second check judged r²SCAN+rVV10's mean errors by pass marks that we fixed beforehand. Its measurements are mostly of small molecules, and its desorptions mostly of weakly bound ones, near 200 K. The 55 free-energy barriers to desorption from metals were 22% off, mostly too high, which passes, but is no better than guessing one value for all (rev-vdW-DF2 was 30% off, mostly too low, and misses). Without Au and Ag r²SCAN+rVV10's error is 32%, which would miss. The 31 on bare oxides and graphite were 18% off, which passes (rev-vdW-DF2 was 29% off, and misses). The 20 prefactors of desorption were 1.5 decades off, mostly too high, which only just passes, but is no better than guessing one value for all. The 16 free-energy barriers to a first reaction on metals were 26% off, mostly too low, which misses (rev-vdW-DF2 was 26% off, mostly too low, and misses). The 14 free-energy barriers to a layer's decomposition on metals were 51% off, mostly too high, which misses, and is no better than guessing one value for all (rev-vdW-DF2 was 50% off, and misses). The worst was four times too high, in a perfect layer that left its fragments no free site, and 3 more layers gave no value. The 10 chances that a precursor reacts at a collision were 4.2 decades off, too high in 8, which misses, and is no better than guessing one value for all (rev-vdW-DF2 was 4.0 decades off, too high in 8, and misses). About half of those references are our estimates from the dose that saturates a face, whereas the calculation is for its best site. The 12 chances that H₂ or CH₄ reacts at a collision with a metal were 1.6 decades off, too high in 12, which passes (rev-vdW-DF2 was 1.0 decades off, too high in 10, and passes). The 43 full layers' densities were 27% off, which misses. On metals the outcome was right for 42 of 43 molecules that react on heating, and 18 of 27 that leave whole, which misses. Another 5 of its slowest cases hadn't ended. No rate was checked for a precursor of Mo, Ru or Hf, on a native oxide, or for any precursor on a layer. The Si₃N₄ slab isn't in its lowest form. The values here count from the slab as it was prepared, unless they say otherwise.", "definitions": "Energies are electronic ones, in eV, with no zero-point term. A binding energy, a top and a reaction energy count from the surface and the molecule apart, and are negative where they lie lower. A reaction's top is its highest saddle, or what stands in for one, and its products may lie higher still. Its barrier is that top above the whole molecule's bound state, as it's given. No barrier was searched between that state and the gas or a path's start, so the desorption barrier is taken as the binding's size. A reaction's values are those of the site where its path was followed, and its product may lie lower at another. A table of the fastest reaction's rates takes each method's own fastest at each temperature. But on a layer each reaction's way in from the gas was followed too, and gives the top where it's the harder step. A layer's loss counts from the intact layer, with any co-reactant apart. It's that of one of the better-held molecules, so a weaker one may go sooner, and the last ones later. A method that has no value for it is given r²SCAN+rVV10's in the fates. Those and the uptakes are a freshly dosed layer's, before any co-reactant. A star marks what is bound to the surface, and ·H a molecule or ligand that has taken up a hydrogen.", "rates": {"about": "Rates are by transition-state theory, from each named method's energies on r²SCAN+rVV10's structures, with a value for each temperature. The spread is the range of the methods' logarithms. rev-vdW-DF2 and optB88-vdW are close kin, so their agreement shows little. Gases are ideal, with their translation, rigid rotation, symmetry number and spin. Calculated vibrations are r²SCAN+rVV10's harmonic ones, of the whole molecule and of the surface's light atoms that it engages. A small imaginary one counts as real, and any under 50 cm⁻¹ is raised to that. Estimated vibrations come from a rule of ours, which turns a gas's rigid motions into soft vibrations and is fitted to calculated ones, so their prefactors are only typical ones. On 919 calculated states, most of them outside that fit, it misses the free energy's thermal part by 12% on average (about 13-fold in a rate at 280 °C), and by far more with bulky ligands, so it's shifted to match a like calculated state where there is one. For a bulky precursor that is bonded or reacting on an insulator's layer, that shift instead comes from fits of ours to how tightly its structure is held, made on about 4,000 calculated states. With each face left out in turn, they miss those states' thermal part by 5% on average (about threefold in a rate at 250 °C). They're less sure in the most crowded states, and at a top that is no saddle. On a conductor's layer the same fits are used, and are less sure, since they were made on insulators. They're corrected there by half of their mean miss on the clean face, for that precursor or else for others. Every site is taken to cover 0.2 nm², to match the calculated one, to ignore its neighbours and to trap each molecule that strikes it while it's empty. Desorption follows from that by detailed balance. “At once” marks a constant over kT/h, about 10¹³ s⁻¹, where this theory fails and no spread is given. A reaction's rate is how fast an unreacted site is converted for good, if that were its only reaction. A product can fall back until its by-product leaves, or until a further step uses it up, which is assumed to take a second. Only the time that a site spends unreacted is counted, so a rate can exceed that step's. A reaction with no barrier, whose product lies below the bound molecule, is taken straight from the gas, with no wait as that molecule, so its rate is an upper limit. A layer's group that leaves as a molecule counts as lost only once it's in the gas. An H atom that splits off an arriving molecule on a metal is assumed not to return. The rate includes the wait for a molecule, so it can't exceed the collisions, and methods that all reach that limit may still differ on the barrier. Tunnelling, other conformers and a weakly bound molecule's free gliding are left out, so the spread isn't the whole error. These are single steps on an ideal face, and not rates of growth.", "celsius": [150, 250, 350], "pressures_Pa": {"precursor": 10, "inhibitor": 100, "co-reactant": 100}}, "surfaces": {"W(110)": {"is": "bare W(110)", "work_function_eV": {"r²SCAN+rVV10": 4.99}}, "Si₃N₄": {"is": "amorphous Si₃N₄ with 4.3 NH₂ and 4.3 NH per nm²", "note": "This is one patch of 1.2 nm² of one glass, whose sites differ from each other and from other patches'. Its top has tetrahedra that share an edge, which may be unusually reactive.", "slab's_band_edges_from_the_vacuum_eV": {"r²SCAN+rVV10": {"highest_filled": -4.53, "lowest_empty": -0.76}, "HSE06-D3(BJ)": {"highest_filled": -5.15, "lowest_empty": -0.75}}}}, "precursor_on_the_clean_surfaces": {"W(110)": {"cell": "1.13 nm², 64 atoms before the gas, 3×3 k-points and 510 eV", "whole_molecule": {"held_by": "3 bonds between its Hf and the face's W and 3 bonds between its N and the face's W", "shortest_distances_Å": {"its Hf to the face's W": 2.97, "its N to the face's W": 2.3}, "its_most_stretched_bond": "Hf–N, by 7%", "bader_charge_of_the_bound_molecule_e": -0.37, "binding_energy_eV": {"r²SCAN+rVV10": -4.02, "rev-vdW-DF2": -3.41, "optB88-vdW": -3.36, "spread": "0.66 eV (16%)"}, "vibrations": "calculated", "desorption": {"log10_prefactor_per_second_at_250_C": 23.8, "log10_rate_constant_per_second": {"r²SCAN+rVV10": [-23.7, -14.6, -8.5], "rev-vdW-DF2": [-16.6, -8.8, -3.6], "optB88-vdW": [-15.9, -8.3, -3.2], "spread": [7.8, 6.3, 5.3]}}}, "fastest_reaction_by_r²SCAN+rVV10_at_250_C": {"equation": "Hf(NMe₂)₄ → C₈H₂₃HfN₄* + H*, by C–H scission", "sort": "scission of one of its C–H bonds", "lengths_at_its_top_Å": {"C–H, parting": 1.48}, "bader_charge_of_the_gas's_atoms_at_its_end_e": -1.24, "reaction_energy_eV": {"r²SCAN+rVV10": -4.89, "rev-vdW-DF2": -4.13, "optB88-vdW": -3.96, "spread": "0.93 eV (19%)"}, "vibrations": "calculated", "log10_prefactor_per_second_at_250_C": 13.2}, "other_reactions": [{"equation": "Hf(NMe₂)₄ → Hf(NMe₂)₃* + NMe₂*", "doubts": ["Some of these results are doubtful; see the notes after them."], "r²SCAN+rVV10": {"reaction_energy_eV": -4.24}, "notes_on_the_results": {"doubts": ["At 250 °C its product mostly falls back.", "One of its bonds parts where no saddle was located, so its saddle is that of another stage."]}}]}, "Si₃N₄": {"cell": "1.16 nm², 105 atoms before the gas, 1×1 k-points and 510 eV", "doubts": ["Some of these results are doubtful; see the notes after them."], "whole_molecule": {"held_by": "1 bond between its N and the face's Si and 2 bonds between its Hf and the face's N", "shortest_distances_Å": {"its N to the face's Si": 1.94, "its Hf to the face's N": 2.43}, "its_most_stretched_bond": "Hf–N, by 20%", "bader_charge_of_the_bound_molecule_e": -0.08, "binding_energy_eV": {"r²SCAN+rVV10": -1.25, "rev-vdW-DF2": -0.98, "optB88-vdW": -1.29, "HSE06-D3(BJ)": -1.34, "ωB97M-V": -1.46, "spread": "0.48 eV (38%)"}, "vibrations": "calculated", "desorption": {"log10_prefactor_per_second_at_250_C": 23.6, "log10_rate_constant_per_second": {"r²SCAN+rVV10": [10.5, 13.0, "at once"], "rev-vdW-DF2": ["at once", "at once", "at once"], "optB88-vdW": [9.9, 12.6, "at once"], "HSE06-D3(BJ)": [9.3, 12.1, "at once"], "ωB97M-V": [7.9, 10.9, 13.0]}}}, "fastest_reaction_by_r²SCAN+rVV10_at_250_C": {"equation": "N–H* + Hf(NMe₂)₄ → N–Hf(NMe₂)₃* + HNMe₂", "doubts": ["Some of these results are doubtful; see the notes after them."], "sort": "exchange of its NMe₂ with the face's N–H", "lengths_at_its_top_Å": {"N–H, parting": 1.32, "H–N, forming": 1.27, "Hf–N, forming": 2.56}, "reaction_energy_with_the_by_product_in_the_gas_eV": {"r²SCAN+rVV10": -0.33, "rev-vdW-DF2": -0.21, "optB88-vdW": -0.4, "HSE06-D3(BJ)": -0.52, "ωB97M-V": -0.39, "spread": "0.31 eV (94%)"}, "the_same_with_the_product_settled_to_a_lower_form_which_the_rates_do_not_use_eV": {"r²SCAN+rVV10": -1.11, "rev-vdW-DF2": -0.92, "optB88-vdW": -1.14, "HSE06-D3(BJ)": -1.28, "ωB97M-V": -1.27, "spread": "0.36 eV (32%)"}, "desorption_barrier_of_the_by_product_eV": {"r²SCAN+rVV10": 0.65, "rev-vdW-DF2": 0.51, "optB88-vdW": 0.64, "HSE06-D3(BJ)": 0.53, "ωB97M-V": 0.73, "spread": "0.22 eV (34%)"}, "vibrations": "calculated", "log10_prefactor_per_second_at_250_C": 13.1, "notes_on_the_results": {"doubts": ["A neighbouring proton served, and at the path's end its group hasn't got the reacting group's own in return.", "On its path the molecule comes near its periodic image, so the values include that contact."]}}, "other_reactions": [{"equation": "Hf(NMe₂)₄ → HfC₈H₂₄N₄*, with new covalent bonds, with further changes of bonds", "doubts": ["Some of these results are doubtful; see the notes after them."], "r²SCAN+rVV10": {"reaction_energy_eV": -2.14}, "notes_on_the_results": {"doubts": ["Bonds other than its own changed too, and the energies include that.", "Its reaction energy is that of a lower form of the product, to which no way was calculated."]}}], "notes_on_the_results": {"doubts": ["The bound molecule has a bond far longer than in the gas (Hf–N, by 20%), so it's only loosely called whole."]}}}, "inhibitor_on_the_clean_surfaces": {"W(110)": {"cell": "1.13 nm², 64 atoms before the gas, 3×3 k-points and 510 eV", "whole_molecule": {"held_by": "2 bonds between its S and the face's W", "shortest_distances_Å": {"its S to the face's W": 2.42}, "bader_charge_of_the_bound_molecule_e": -0.22, "binding_energy_eV": {"r²SCAN+rVV10": -2.16, "rev-vdW-DF2": -1.87, "optB88-vdW": -1.83, "spread": "0.33 eV (15%)"}, "vibrations": "calculated", "desorption": {"log10_prefactor_per_second_at_250_C": 18.3, "log10_rate_constant_per_second": {"r²SCAN+rVV10": [-6.5, -1.8, 1.4], "rev-vdW-DF2": [-3.0, 1.1, 3.8], "optB88-vdW": [-2.5, 1.5, 4.2], "spread": [4.0, 3.3, 2.8]}}}, "fastest_reaction_by_r²SCAN+rVV10_at_250_C": {"equation": "BuSH → SBu* + H*, by S–H scission", "doubts": ["Some of these results are doubtful; see the notes after them."], "sort": "scission of its S–H bond", "bader_charge_of_the_gas's_atoms_at_its_end_e": -1.09, "vibrations": "calculated", "notes_on_the_results": {"doubts": ["No barrier was found on the path to its product, so its rate is an upper limit."]}}, "other_reactions": [{"equation": "BuSH → C₄H₉* + S* + H*, in which further bonds part too", "doubts": ["Some of these results are doubtful; see the notes after them."], "notes_on_the_results": {"doubts": ["Bonds other than its own changed too, and the energies include that.", "A path with a saddle 0.62 eV lower was passed over, for its poorer product or its other stages.", "Its reaction energy is that of a lower form of the product, to which no way was calculated."]}}]}, "Si₃N₄": {"cell": "1.16 nm², 105 atoms before the gas, 1×1 k-points and 510 eV", "whole_molecule": {"held_by": "1 hydrogen bond between its H and the face's N and 1 hydrogen bond between its S and the face's H", "shortest_distances_Å": {"its H to the face's N": 2.03, "its S to the face's H": 2.5}, "bader_charge_of_the_bound_molecule_e": -0.04, "binding_energy_eV": {"r²SCAN+rVV10": -0.77, "rev-vdW-DF2": -0.71, "optB88-vdW": -0.87, "HSE06-D3(BJ)": -0.88, "ωB97M-V": -0.77, "spread": "0.17 eV (22%)"}, "vibrations": "calculated", "desorption": {"log10_prefactor_per_second_at_250_C": 17.4, "log10_rate_constant_per_second": {"r²SCAN+rVV10": [9.4, 10.9, 11.9], "rev-vdW-DF2": [10.1, 11.5, 12.4], "optB88-vdW": [8.2, 9.9, 11.1], "HSE06-D3(BJ)": [8.0, 9.8, 11.0], "ωB97M-V": [9.4, 10.9, 11.9], "spread": [2.1, 1.7, 1.4]}}}, "fastest_reaction_by_r²SCAN+rVV10_at_250_C": {"equation": "NH₂* + BuSH → SBu* + NH₃", "sort": "condensation of its S–H with the face's N–H group", "lengths_at_its_top_Å": {"S–H, parting": 2.42, "H–N, forming": 1.02, "Si–S, forming": 2.84}, "reaction_energy_with_the_by_product_in_the_gas_eV": {"r²SCAN+rVV10": -0.19, "rev-vdW-DF2": -0.22, "optB88-vdW": -0.29, "HSE06-D3(BJ)": -0.34, "ωB97M-V": -0.2, "spread": "0.15 eV (79%)"}, "the_same_with_the_product_settled_to_a_lower_form_which_the_rates_do_not_use_eV": {"r²SCAN+rVV10": -0.32, "rev-vdW-DF2": -0.33, "optB88-vdW": -0.42, "HSE06-D3(BJ)": -0.46, "ωB97M-V": -0.36, "spread": "0.14 eV (44%)"}, "desorption_barrier_of_the_by_product_eV": {"r²SCAN+rVV10": 0.54, "rev-vdW-DF2": 0.51, "optB88-vdW": 0.57, "HSE06-D3(BJ)": 0.56, "ωB97M-V": 0.55, "spread": "0.06 eV (11%)"}, "vibrations": "calculated", "log10_prefactor_per_second_at_250_C": 11.6}, "other_reactions": [{"equation": "BuSH → SBu* + H*, by S–H scission, opening one of the face's Si–N bonds", "notes_on_the_results": {"doubts": ["At 250 °C its product mostly falls back."]}}]}}, "inhibitor_layers": {"W(110)": {"form": "a layer of C₄H₉S from BuSH, held by S–W bonds (BuSH → C₄H₉S* + ½ H₂)", "molecules_in_the_cell": 9, "molecules_per_nm2": 6.1, "height_Å": 8.1, "bonds_to_the_face": {"S–W": {"for_each_molecule": 2.9, "mean_Å": 2.48}}, "share_of_the_face_hidden_from_above": 0.99, "widest_opening_from_above_Å": 0.4, "widest_opening_with_one_missing_Å": 3.0, "energy_of_adding_the_first_eV": {"r²SCAN+rVV10": -2.84, "rev-vdW-DF2": -2.58, "optB88-vdW": -2.56, "spread": "0.28 eV (10%)"}, "loss_by_heat": {"equation": "C₄H₉S* → C₄H₉* + S*", "doubts": ["Some of these results are doubtful; see the notes after them."], "vibrations": "calculated and estimated", "notes_on_the_results": {"doubts": ["By r²SCAN+rVV10 at 250 °C its product mostly falls back, so its rate of crossing is an upper limit on its decomposing by this path.", "In C₄H₉S* → C₄H₉* + S* nothing was followed to the gas. Its products were reached by no joined path, and may still lie far above their lowest places. So the molecule may decompose nearly as fast as it crosses that top.", "Its reaction energy is that of a lower form of the product, to which no way was calculated.", "The layer is crowded, in that its weakest molecule gains 0.6 eV less than a lone one in r²SCAN+rVV10. Any one molecule's loss can relieve that, so a fast loss may only thin the layer."]}}, "loss_by_H₂O": {"equation": "C₄H₉S* + H₂O → BuSH + OH*", "doubts": ["Some of these results are doubtful; see the notes after them."], "note": "In r²SCAN+rVV10 its top is crossed far faster than this, and the rate is set by the escape of what leaves.", "vibrations": "calculated", "notes_on_the_results": {"doubts": ["This is of H₂O's binding. The face has rearranged under the bound molecule, in that 1 of its W–S bonds parted. The binding includes that, and no barrier to it was searched for.", "The layer is crowded, in that its weakest molecule gains 0.6 eV less than a lone one in r²SCAN+rVV10. Any one molecule's loss can relieve that, so a fast loss may only thin the layer."]}}}, "Si₃N₄": {"height_Å": 4.0, "bonds_to_the_face": {"S–Si": {"for_each_molecule": 1.0, "mean_Å": 2.16}}, "share_of_the_face_hidden_from_above": 0.75, "widest_opening_with_one_missing_Å": 5.9, "face's_protons_left_in_the_cell": {"N–H": 9}, "energy_of_adding_the_first_eV": {"r²SCAN+rVV10": -0.42, "rev-vdW-DF2": -0.42, "optB88-vdW": -0.54, "HSE06-D3(BJ)": -0.61, "ωB97M-V": -0.45, "spread": "0.19 eV (45%)"}, "notes_on_the_results": {"doubts": ["By r²SCAN+rVV10 this form wouldn't be taken up in 100 s at 100 Pa and then stay for a second, between 100 and 300 °C, so the layer may not form."]}}}, "precursor_on_a_full_layer": {"W(110)": {"note": "These take the layer as given, though r²SCAN+rVV10 doesn't show it to stay at 150 or 250 or 350 °C.", "cell": "1.48 nm², with 210 atoms in the slab and its layer, 2×2 k-points and a cutoff of 510 eV", "whole_molecule": {"held_by": "no bond or hydrogen bond, going by distances", "shortest_distances_Å": {"its H to an inhibitor's H": 2.23}, "height_of_its_Hf_above_the_undisturbed_layer's_highest_heavy_atom_Å": 4.3, "bader_charge_of_the_bound_molecule_e": 0.01, "binding_energy_eV": {"r²SCAN+rVV10": -0.49, "rev-vdW-DF2": -0.42, "optB88-vdW": -0.67, "spread": "0.25 eV (51%)"}, "vibrations": "estimated", "desorption": {"log10_rate_constant_per_second": {"r²SCAN+rVV10": ["at once", "at once", "at once"], "rev-vdW-DF2": ["at once", "at once", "at once"], "optB88-vdW": [12.4, "at once", "at once"]}}}}, "Si₃N₄": "It wasn't calculated, since this layer isn't shown to stay at any of these temperatures, by any of the methods."}, "precursor_on_a_layer_with_one_molecule_missing": {"W(110)": {"note": "These take the layer as given, though r²SCAN+rVV10 doesn't show it to stay at 150 or 250 or 350 °C.", "cell": "1.48 nm², with 196 atoms in the slab and its layer, 2×2 k-points and a cutoff of 510 eV", "whole_molecule": {"held_by": "no bond or hydrogen bond, going by distances", "shortest_distances_Å": {"its N to an inhibitor's H": 2.6}, "height_of_its_Hf_above_the_undisturbed_layer's_highest_heavy_atom_Å": 3.1, "bader_charge_of_the_bound_molecule_e": 0.01, "binding_energy_eV": {"r²SCAN+rVV10": -0.66, "rev-vdW-DF2": -0.57, "optB88-vdW": -0.87, "spread": "0.30 eV (45%)"}, "vibrations": "estimated", "desorption": {"log10_rate_constant_per_second": {"r²SCAN+rVV10": [12.6, "at once", "at once"], "rev-vdW-DF2": ["at once", "at once", "at once"], "optB88-vdW": [10.1, 11.8, 13.0]}}}, "fastest_reaction_by_r²SCAN+rVV10_at_250_C": {"equation": "Hf(NMe₂)₄ → C₈H₂₃HfN₄* + H*, by C–H scission", "doubts": ["Its way in between the inhibitors wasn't followed all the way from the gas, and may have a higher point.", "Some of these results are doubtful; see the notes after them."], "sort": "scission of one of its C–H bonds", "lengths_at_its_top_Å": {"C–H, parting": 1.94}, "reaction_energy_eV": {"r²SCAN+rVV10": 0.34, "rev-vdW-DF2": 0.52, "optB88-vdW": 0.22, "spread": "0.30 eV (88%)"}, "vibrations": "estimated", "log10_prefactor_per_second_at_250_C": 8.5, "notes_on_the_results": {"doubts": ["Its saddle wasn't followed down to the reactants and the products.", "Its product has a HfC₈H₂₃N₄ with no bond to the face or the layer. Whether that would stay wasn't calculated.", "The search met a form of the layer that lies 0.20 eV below the one that it was given, and its energies count from that."]}}, "notes_on_the_results": {"doubts": ["The search met a form of the layer that lies 0.20 eV below the one that it was given, and its energies count from that."]}}, "Si₃N₄": "It wasn't calculated, since this layer isn't shown to stay at any of these temperatures, by any of the methods."}, "comparison": {"about": "These are calculated steps on ideal slabs, and no forecast of whether or where a film grows, even where the methods agree. A rule that we built on such steps called 22 of 50 published cases of selective deposition rightly (44%), where always saying “no selectivity” gets 25. What follows comes from the same states as the rates above. The precursor's uptake is how often an empty site gains it for at least a second. Where the bound molecule stays that long, every collision is assumed to count, less any that a calculated saddle before that state turns back. Otherwise it's the collisions times the chance of its likeliest reaction that leaves its central atom there. It has a range where a product can fall back or carry that atom off, or where the whole molecule, if it ignored its neighbours, would fill most sites but leaves within a second, as the further step that uses that state up takes a second or no time. Where r²SCAN+rVV10 has a by-product leave within that second, its calculated exit is the further step, and gives no range. By our own criterion the inhibitor stays where a lone molecule takes the layer's form within 100 s at 100 Pa, and then can't return to the gas within a second. A form that loses an H to a metal, or an acidic one to a bare metallic nitride's N or a metal's adsorbed O (whose hop to the metal is assumed), stays instead unless it's over 0.2 eV uphill in free energy, with that H adsorbed or gone as H₂ at 0.1 Pa, and always where we lack the H's energy. The layer is then taken to be complete, unless heat removes one of its molecules, or takes one over the top of a scission on a metal (other than a β hydrogen's), within a second, which may only thin it, and the precursor then has no rate. Nor has it where a form that wouldn't last crosses such a top, or loses one of two fragments other than H, sooner than it returns to the gas. Otherwise, where no form stays the surface is taken to be clean, though a few molecules may still break there, and where only another form does, whose layer wasn't calculated, the precursor has no rate. A layer is full by our own cut-off on what a further molecule gains, and a missing molecule's site is as it was before the inhibitor came. Further bonds, cross-links and reactions of a molecule's leftover ligands are left out, and only a few sorts of loss were searched. A form that has given off a by-product is assumed not to return, though on a hydroxylated oxide it might, by taking a neighbouring OH's proton.", "the_inhibitor's_fate": {"W(110)": {"r²SCAN+rVV10": ["thins or decomposes", "thins or decomposes", "thins or decomposes"], "rev-vdW-DF2": ["thins or decomposes", "thins or decomposes", "thins or decomposes"], "optB88-vdW": ["thins or decomposes", "thins or decomposes", "thins or decomposes"]}, "Si₃N₄": {"r²SCAN+rVV10": ["reacts too slowly to stay", "reacts too slowly to stay", "reacts too slowly to stay"], "rev-vdW-DF2": ["reacts too slowly to stay", "reacts too slowly to stay", "reacts too slowly to stay"], "optB88-vdW": ["reacts too slowly to stay", "reacts too slowly to stay", "reacts too slowly to stay"], "HSE06-D3(BJ)": ["reacts too slowly to stay", "reacts too slowly to stay", "reacts too slowly to stay"], "ωB97M-V": ["reacts too slowly to stay", "reacts too slowly to stay", "reacts too slowly to stay"]}}, "log10_of_the_precursor's_uptake_on_W(110)_over_that_on_Si₃N₄": {"without the inhibitor": {"r²SCAN+rVV10": [0.8, 2.3, 3.5], "rev-vdW-DF2": [3.5, 4.9, 5.8], "optB88-vdW": [0.3, 1.9, 3.3], "spread": [3.2, 3.0, 2.5]}}, "at_250_C": {"without the inhibitor": "By r²SCAN+rVV10, on W(110) the precursor binds by 4.0 eV and stays, and is assumed to be taken up at every collision, which is an upper limit, as any barrier on its way in is left out. On Si₃N₄ the precursor is taken up by reacting (N–H* + Hf(NMe₂)₄ → N–Hf(NMe₂)₃* + HNMe₂), at about 10^2 s⁻¹. Its calculated uptake is at least tenfold faster on W(110) by all 3 methods. It's over 1 s⁻¹ on both by r²SCAN+rVV10 and optB88-vdW."}}, "run_times": {"about": "Measured hours of all the calculations that this pair draws on, most of which other records share. A card is a GPU.", "programs": ["dft", "dft", "PET-MAD-S 1.6.0", "dft-python", "simple-dftd3 1.7"], "r²SCAN+rVV10": {"core_hours": 1591.83}, "rev-vdW-DF2": {"core_hours": 231.36}, "optB88-vdW": {"core_hours": 249.26}, "HSE06-D3(BJ)": {"core_hours": 0.24, "card_hours": 0.12}, "ωB97M-V": {"core_hours": 0.68, "card_hours": 0.21}, "searches, and other runs": {"core_hours": 656.33, "card_hours": 0.21}}}